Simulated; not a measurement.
{"formula": "InTaO4", "space_group": "P2/c", "property": "point defect", "of": {"defect": "Ta vacancy"}, "method": {"name": "r²SCAN supercell at one k-point, searched from several starting structures in PBEsol, corrected for its size, and set against HSE06's band edges", "program": "VASP 6.6.1, with our DFT code for the band edges and the permittivity, our DFT code for the search for higher spins, and pydefect 0.10.1 for the correction", "known_error": "This sort of defect wasn't checked systematically, but donors' levels deeper than 0.1 eV were 0.4 eV from measured ones on average, and anion vacancies' 0.6 eV, and localised holes were up to 0.8 eV too deep; formation energies were 0.5 eV off for Schottky and Frenkel pairs, nearly all in halides, and a like calculation of neutral oxygen vacancies was 0.8 eV off."}, "notes": ["Charges from +3 to −5 were calculated, in a supercell of 96 atoms whose images lie 11.3 Å apart. There, at one mean-value k-point, away from Γ, VASP relaxed 85 defect structures with PBEsol, and then, with r²SCAN, the best at each charge that the defect held. A relaxation stops, often at its first step in the second functional, once it is predicted to gain under 4 meV more in the first or 8 meV in the second, and that gain is counted. One that runs out of steps may have up to 50 meV left. The size correction (after Kumagai and Oba) uses a static permittivity of 15 to 21 by axis.", "The remaining notes are on the crystal's structure and ground state.", "In a wide-gap oxide of Ti, V, Nb, Ta, Mo or W, the gap in r²SCAN is typically 0 to 15% below the measured edge of absorption, by our tests."], "caution": "Some of these results are doubtful; see the notes after them.", "structure": {"cell": {"a": 4.842, "b": 5.799, "c": 5.168, "beta": 91.31}, "sites": [["In", "2e", 0, 0.1771, 0.25], ["Ta", "2f", 0.5, 0.6732, 0.25], ["O", "4g", 0.2404, 0.1202, 0.5993], ["O", "4g", 0.2856, 0.397, 0.0633]], "relaxed_in": "r²SCAN", "starting_structure": "a measured one from the Crystallography Open Database"}, "values": {"host_band_gap_eV": 5.3, "stable_charges": null, "transition_levels": [{"charges": "+3/+1", "above_valence_band_eV": null, "below_conduction_band_eV": null}, {"charges": "+1/0", "above_valence_band_eV": null, "below_conduction_band_eV": null}, {"charges": "0/-1", "above_valence_band_eV": 2.03, "below_conduction_band_eV": 3.27}, {"charges": "-1/-4", "above_valence_band_eV": 2.79, "below_conduction_band_eV": 2.51}, {"charges": "-4/-5", "above_valence_band_eV": null, "below_conduction_band_eV": null}], "formation_energy_with_fermi_level_at_valence_band_top_eV": {"+3": 4.08, "+2": 5.47, "+1": null, "0": 7.7, "-1": 9.73, "-2": 12.56, "-3": 15.54, "-4": null, "-5": null}, "formation_energy_with_fermi_level_in_mid_gap_eV": null, "growth_for_these_energies": {"favours_the_defect": "most", "chemical_potentials_from_elements_at_0_K_eV": {"Ta": -8.42}, "in_equilibrium_with": ["O₂ gas at 1000 K and 1 bar", "solid In₂O₃ from the Materials Project"]}, "opposite_growth": {"chemical_potentials_from_elements_at_0_K_eV": {"Ta": -2.52}, "in_equilibrium_with": ["elemental In", "solid Ta₂O₅ (structure by analogy)"], "adds_to_formation_energy_eV": 5.89}, "unpaired_electrons": {"+3": 2, "0": 1, "-1": 2, "-4": null, "-5": null}, "capture_of_a_carrier": {"charge_before": -2, "captures": "hole", "zero_phonon_line_eV": 2.83, "relaxation_energy_eV": 1.09, "mean_phonon_energy_meV": 71, "huang_rhys_factor": null, "classical_barrier_to_nonradiative_capture_eV": null, "emission_peak_if_radiative_eV": 1.74, "emission_width_at_300_K_eV": 0.7}}, "ground_state": {"method": "r²SCAN", "program": "our DFT code", "energy_above_hull_meV_per_atom": 0, "magnetic_order": "none"}, "notes_on_the_results": {"notes": ["Aligned by the mean electrostatic potential, HSE06's valence-band top lies 0.74 eV below r²SCAN's, and its conduction-band bottom 0.31 eV above r²SCAN's, whose gap is 4.25 eV with the supercell's settings. These values leave out spin–orbit coupling, which hardly changes the ground state's gap. Unless it is said below, a deep level stays put while those edges move, so its depth changes by that edge's shift.", "The level (+1/0) isn't given: a further electron may well be held like the one before it, but this method can't show how deeply. The charge of 0 may not be stable at all, since the state at a charge of +1 may lie lower. The level (−1/−4) takes more than one electron at once (negative U), and there the charge −2 lies 0.04 eV higher and −3 lies 0.23 eV higher. At the level (−4/−5) the hole is localised on a single O (one with 2 In and 1 Ta neighbours). Its energy is taken from the orbital that it empties, in the distorted cell with that orbital filled, since r²SCAN would spread it out, and moves with the valence-band top from r²SCAN to HSE06.", "At a charge of −5, its 6 nearest O (at first 1.89 to 2.13 Å away) move by 0.1 to 0.6 Å outwards. At a charge of −1, with two unpaired electrons and 83% of the atoms' spin on two O, one O atom nearby moves 1.7 Å, into the empty site, and then has 1 O at 1.25 Å. At a charge of 0, with one unpaired electron and 85% of the atoms' spin on two O, one O atom nearby moves 1.8 Å, into the empty site, and then has 2 O at 1.31 to 1.41 Å. At a charge of +3, with two unpaired electrons and 82% of the atoms' spin on four O, one O atom nearby moves 3.0 Å, into the empty site, and then has 2 O at 1.32 to 1.43 Å, while one other O atom moves 2.4 Å, and 5 atoms have between them formed 3 O–O bonds of 1.32 to 1.43 Å. At a charge of −4 the defect has the localised hole. 87% of its orbital is on one O. The O's 2 bonds to In, of 2.09 Å, lengthen by between 0.00 and 0.05 Å, and its bond to Ta, of 2.20 Å, lengthens by 1.12 Å. The O moves 0.88 Å relative to those neighbours.", "Where a closed shell's last filled and first empty orbitals lay close in energy and were at least partly localised, our DFT code relaxed it in r²SCAN both without spin and as a triplet. For the charge of +3, where they lay 0.57 eV apart, the triplet was then relaxed in VASP too, and there it lies 0.41 eV lower than the closed shell, and so takes its place. For the charge of +1, where they lay 0.76 eV apart, the triplet was then relaxed in VASP too, and there it lies 0.27 eV lower than the closed shell, and so takes its place. No state with opposed spins and no net moment was sought.", "At a charge of −2 the defect can capture a hole from the valence-band top, which frees 2.83 eV. The atoms then move, by 2.7 amu^½ Å in mass-weighted distance, and give 1.09 eV to phonons, so the emission peaks at 1.74 eV. Of that relaxation, 0.31 eV is the correction for the cell's size, mostly for the ions' polarisation beyond it. The motion and its forces are only those within the cell. By the forces that set off that motion, the phonons' mean energy is 71 meV. That makes the band 0.66 eV wide at half its height in the cold, and 0.70 eV at 300 K. The classical barrier to capture and the Huang–Rhys factor are too sensitive to the small forces that were left on the initial structure to be given. Any error in HSE06's gap passes into these energies. This capture is at the level (−1/−2), 2.83 eV above the valence-band top and 2.47 eV below the conduction-band bottom. That isn't among the levels above, since the state at a charge of −2 misses being stable by 0.04 eV where it comes nearest. In that state, with one unpaired electron and 68% of the atoms' spin on one O, one O atom nearby moves 1.7 Å, and then has 1 O at 1.34 Å. Stiff modes rule the phonons' mean energy, so a Huang–Rhys factor made from it would be a lower bound. The hole is taken from its band's edge, though by this method it first traps itself in this crystal, by 0.60 eV, which would lower the zero-phonon line by as much. In our tests in GaN, this method's emission peaks were 0.15 to 0.9 eV too low.", "At a charge of −3 or above, the vacancy's holes can bond the anions around it in many ways. So further starting structures brought those anions together, or moved one towards the empty site. The most promising new structures, if any, were also relaxed in r²SCAN, and count where it finds them clearly lower. A still lower one isn't ruled out. At a charge of −5 the correction for the cell's size is 3.2 eV. It takes the charge as a point, and hasn't been tested here at so high a charge, so what rests on that state is less sure than usual.", "These further numbers aren't settled. A state at a charge of +1 isn't counted, since this method can't put a further, loosely held hole on the same footing as the trapped first one. If it is counted, then by r²SCAN's own states, at +3, +2, +1, 0, −1, −2, −3, −4 and −5, without the trapped one, the metastable (+2/+1) lies 0.91 eV above the valence-band top, (+3/+1) lies 1.15 eV above the valence-band top and (+1/0) lies 1.31 eV above the valence-band top.", "There is only a bound on the energy at a charge of +1, so the levels on either side aren't settled. With the Fermi level at the conduction-band bottom, In on Ta's site and a distant vacancy of In together cost 3.2 eV less, so there this vacancy may turn into such a pair. By this method a hole also traps itself in the perfect crystal, by 0.60 eV, so no more than the rest of its depth binds it to the defect.", "These numbers aren't settled, and are only for information. The charges that came out stable are +3, 0, −1, −4 and −5. With the Fermi level at the valence-band top, the formation energy came out at 10.57 eV or less at a charge of +1. A bound isn't a run's energy, but that of the next charge with a weakly bound carrier added. Counted from the valence-band top, the runs put the level (+3/0) at 1.21 eV.", "O₂ is taken as no richer than at 1000 K and 1 bar, and all else is at 0 K. With the Fermi level near enough to the conduction-band bottom its energy is below zero, so it would form until it had pushed the Fermi level back.", "The size correction reaches 3.2 eV, so the energy at a charge of −3 and −5 is less sure. Each charge's spin was chosen at a k-point that splits degenerate levels, and in PBEsol unless another came close there or a triplet was run as above, so a higher one may be the true one. Only the nearest neighbours are listed, so longer bonds may be left out. In such a compound of Ta, HSE06's gap may be too wide as well as too narrow, and the levels' depths err with it. The edges' error also passes into the formation energies of charged states, and of those with a shallow or localised carrier.", "Separate calculations, on this crystal or similar ones, suggest that, at a charge of −3, −4 or −5, the vacancy may have a lower structure than this search found, in which an atom of another element has left its own site for the empty one. So the values that this is estimated to change most aren't given, and others may be off by some tenths of an eV. The other values and notes are for the structures that were found, which may persist behind a barrier that wasn't calculated."]}, "run_times": {"this_property": ["Our DFT code, r²SCAN single point (12 atoms, 72 k-points): 6 s on 4 vCPUs (AMD EPYC 9R45).", "Our DFT code, HSE06 single point with band energies (12 atoms, 36 k-points, bands at 8 k-points): 49 s on 16 vCPUs (AMD EPYC).", "Our DFT code, r²SCAN single point with band energies (12 atoms, 128 k-points, bands at 4 k-points): 11 s on 4 vCPUs (AMD EPYC).", "Our DFT code, r²SCAN DFPT Γ-point phonons, permittivity and Born charges with their ground state (12 atoms, 72 k-points, further k-points of its own for the field's response): 18 s on 16 vCPUs (AMD EPYC).", "pydefect, finite-size charge corrections, 107 runs: 2 to 6 s each on 4 vCPUs, summing to 5.0 min.", "Our DFT code, r²SCAN relaxation of a supercell's atoms, to compare its spins, 4 runs (95 atoms, 1 k-point): from 4.2 min (3 steps) to 22 min (spin-polarised, 9 steps) on 4 vCPUs (Intel Xeon), summing to 46 min.", "Its runs, timed or not, include those on the perfect crystal, and any on an element, but not those behind its hull of competing phases."]}}